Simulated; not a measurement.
{"material": "amorphous SiO₂/largely crystalline HfO₂ with an oxide layer of 75% Mg and 25% Ge", "family": "dipole layers between amorphous silica and largely crystalline hafnia", "design": {"dopant": "Ge", "codopant": "Mg", "share": 75}, "added_cations_1e14_per_cm2": {"Ge": 1.81, "Mg": 5.44}, "method": "Learned potentials made this structure. NEP89 quenched the two films, and PET-MAD relaxed them, and then, with every mass set to 25 u, melted the middle of the stack at 5000 K, held it at 3200 K for 4.5 ps, cooled it to 1400 K in 9 ps and then to 100 K, and relaxed it. r²SCAN at 500 eV (PAW, Γ point, dipole correction) then relaxed it for up to 12 steps, towards 0.12 eV/Å. Atoms tagged 0 stayed where the potentials put them, and those tagged 2 moved as one body. The undoped stacks' and crystalline oxides' values were calculated beforehand in the DFT code, with the same PAW files. A threshold shift is the vacuum step of a blank, which is the same stack with a layer of HfO₂, less this stack's.", "check_against_measurements": "This method missed its check: for six elements, differences between mean shifts were 0.32 V off, where 0.25 was allowed and predicting no change gives 0.44. That supports a large change's direction, and not its size. The other quantities are unchecked. No measured shift was compared for Ge.", "limits": "There is no silicon channel, gate metal or fixed charge, and the layer was put at the interface by hand. The potentials have no explicit long-range electrostatics. PET-MAD's energies favour large dipoles more than r²SCAN's do, so it probably exaggerates differences between layers. The slab's free faces can set its gap. The melt's height is fixed by an assumed volume for each oxide, which the added thickness mostly repeats.", "note": "This is one small glass. Its step scatters from glass to glass by 0.6 to 1.2 V, depending on the layer, so only the mean of many is a prediction. A state's shares are as the DFT code divides it among the atoms, and another division would give other shares.", "zero_of_the_shifts": "The blank only adds HfO₂ to HfO₂, which should shift nothing, yet its vacuum step lies 0.26 ± 0.05 V from that of the stack with no layer, for an unknown cause. So the zero of these shifts is unsure by about that much, and those from the blank were mostly more negative than the measured ones.", "threshold_shift_of_all_cells_V": {"mean": -0.305, "standard_error": 0.086, "cells": 127, "mean_from_the_stack_with_no_layer": -0.042}, "r2SCAN": {"vacuum_step_hafnia_less_silica_eV": -2.218, "slab_gap_eV": 3.518, "highest_filled_state_shares": {"Si": 0.03, "O": 0.95, "Hf": 0.0, "Mg": 0.02, "Ge": 0.0}, "lowest_empty_state_shares": {"Si": 0.01, "O": 0.49, "Hf": 0.34, "Mg": 0.03, "Ge": 0.14}, "threshold_shift_V": 0.126, "largest_force_left_eV_per_angstrom": 0.1, "dopants": {"Ge": {"effective_coordination_number": 3.82, "oxygen_bond_angstrom": 1.759, "share_of_its_oxygens_on_Si": 0.0, "share_of_its_oxygens_on_Hf": 0.71}, "Mg": {"effective_coordination_number": 3.81, "oxygen_bond_angstrom": 1.98, "share_of_its_oxygens_on_Si": 0.63, "share_of_its_oxygens_on_Hf": 0.37}}, "Si_O_Si_bridges": 41, "oxygens_on_one_Si": 14, "O_O_bonds": 0}, "structure_from_the_learned_potentials": {"cell_angstrom": [10.5, 10.5, 28.0], "elements": "Si O Si Si Si O O O O Si O O Si O O O O O Si O O Si O O Si Si O Si O Si O O O O Si O O Si O Si O O O Si Si O Si Si Si O Si O O O Si O O O O O O O O Si O O O O O Si O O O Hf Hf Hf Hf Hf Hf O Hf O Hf O O O O O Hf Hf O O O O Hf O O O Hf O O O O O Hf O O O O Hf Hf Hf Hf O O O O O O O O Hf O Hf O O O Hf O O O O Hf O O O O Hf O Hf O O Hf O Mg O O Ge O Mg Mg O O O Mg Mg O O Ge O O Mg", "tags": "111101100011101111100011001001100010010001111001001111000110010000110111121221211111212122211222211112121211212212112211112112211122112222221222111111111111111111", "positions_angstrom": [[8.85, 8.336, 12.013], [7.533, 1.534, 12.052], [4.896, 8.731, 10.668], [2.404, 7.421, 9.45], [8.864, 7.868, 6.26], [9.142, 9.965, 11.944], [1.545, 6.495, 10.364], [5.533, 2.681, 6.598], [7.373, 4.471, 5.958], [2.384, 2.802, 8.813], [3.822, 9.967, 14.393], [9.336, 4.162, 10.255], [4.642, 4.6, 11.627], [10.433, 10.126, 8.489], [5.132, 10.253, 10.29], [8.705, 1.07, 9.73], [8.822, 7.93, 10.379], [3.237, 1.635, 9.559], [7.656, 7.487, 9.314], [9.747, 3.645, 5.309], [7.304, 3.575, 8.402], [9.928, 2.061, 5.689], [2.141, 0.559, 16.193], [10.154, 7.527, 12.644], [4.35, 5.27, 8.718], [6.373, 3.944, 7.108], [3.314, 8.506, 10.34], [0.784, 9.171, 7.476], [3.167, 4.187, 8.598], [3.379, 6.222, 15.452], [1.651, 3.725, 18.834], [6.188, 0.344, 5.579], [8.029, 0.079, 7.424], [1.421, 7.861, 8.162], [0.089, 3.325, 10.969], [2.064, 2.247, 7.35], [4.922, 0.519, 7.932], [6.011, 2.02, 11.751], [10.311, 8.581, 6.34], [8.949, 4.845, 6.09], [3.718, 6.763, 8.797], [7.565, 7.829, 12.741], [0.554, 4.328, 12.151], [8.472, 4.573, 8.937], [4.719, 1.029, 9.448], [1.906, 10.106, 6.793], [2.13, 1.106, 6.217], [8.876, 0.934, 11.347], [5.07, 1.144, 6.432], [5.334, 5.141, 7.449], [5.146, 10.127, 13.398], [6.438, 10.113, 14.298], [5.708, 2.108, 10.159], [7.66, 5.88, 9.382], [7.746, 10.481, 5.819], [3.649, 1.097, 5.633], [9.071, 6.394, 5.585], [5.096, 4.92, 10.104], [5.842, 3.542, 12.308], [9.815, 1.931, 7.318], [0.899, 1.515, 5.218], [3.321, 3.756, 11.871], [9.45, 4.824, 7.648], [9.256, 0.728, 8.257], [8.181, 7.773, 7.745], [7.981, 8.925, 5.379], [5.04, 8.812, 12.348], [10.098, 1.95, 11.693], [8.751, 1.072, 5.102], [3.465, 10.209, 15.928], [6.168, 7.974, 9.881], [1.068, 3.002, 9.731], [1.88, 9.002, 18.996], [7.044, 9.154, 22.469], [5.335, 7.568, 17.398], [8.794, 6.57, 21.37], [5.292, 1.318, 21.368], [3.454, 4.688, 18.76], [5.292, 6.567, 21.372], [7.119, 3.502, 17.317], [7.047, 4.884, 18.785], [4.763, 7.114, 15.369], [8.715, 2.262, 17.67], [10.348, 3.579, 17.052], [1.791, 10.448, 22.839], [8.873, 7.438, 15.469], [0.047, 5.161, 20.891], [5.625, 2.545, 15.347], [0.043, 9.156, 22.47], [1.792, 6.568, 21.375], [0.039, 10.41, 20.886], [1.194, 3.009, 14.941], [1.826, 6.271, 19.22], [3.541, 10.405, 20.884], [0.043, 3.904, 22.472], [7.044, 2.431, 21.08], [1.79, 2.754, 22.896], [5.401, 6.326, 19.014], [8.868, 7.647, 17.585], [6.736, 5.475, 14.337], [8.731, 6.338, 19.22], [8.794, 8.005, 22.897], [1.927, 1.072, 19.046], [5.292, 10.446, 22.841], [6.988, 10.144, 18.76], [0.044, 7.686, 21.08], [7.016, 8.622, 17.283], [8.773, 2.282, 15.384], [8.791, 10.447, 22.845], [3.593, 10.215, 18.793], [8.794, 1.318, 21.37], [3.543, 9.154, 22.468], [0.11, 10.158, 18.772], [1.792, 8.008, 22.898], [5.299, 1.044, 19.227], [5.174, 8.959, 18.923], [7.045, 10.404, 20.884], [3.542, 7.68, 21.083], [0.029, 6.279, 17.357], [8.816, 9.106, 18.995], [3.408, 8.815, 16.921], [5.394, 2.344, 17.306], [0.042, 2.438, 21.077], [1.609, 2.252, 17.201], [5.008, 1.042, 12.586], [7.044, 7.681, 21.081], [8.79, 5.196, 22.842], [1.689, 7.523, 17.564], [8.674, 1.049, 19.293], [0.098, 8.766, 17.214], [5.293, 2.754, 22.894], [3.539, 5.153, 20.888], [0.001, 4.909, 18.813], [7.161, 0.937, 17.178], [7.04, 5.155, 20.886], [3.542, 2.431, 21.081], [5.291, 5.196, 22.844], [3.541, 3.903, 22.472], [8.794, 2.755, 22.898], [1.79, 1.32, 21.366], [8.829, 3.773, 19.107], [5.293, 8.005, 22.895], [7.043, 3.902, 22.47], [1.792, 5.197, 22.851], [0.082, 6.113, 11.373], [4.513, 0.443, 16.95], [7.297, 6.092, 17.029], [8.002, 5.922, 15.325], [3.42, 6.074, 17.178], [5.315, 4.129, 14.217], [7.1, 1.221, 15.064], [4.788, 5.869, 12.558], [1.914, 6.987, 15.364], [5.261, 3.801, 18.931], [0.072, 7.064, 14.505], [5.918, 7.141, 13.381], [3.476, 3.112, 17.281], [9.537, 5.071, 14.79], [10.05, 3.44, 15.231], [10.392, 1.076, 17.404], [3.429, 4.823, 14.699], [2.154, 3.903, 13.353]]}, "structure_after_r2SCAN": {"cell_angstrom": [10.5, 10.5, 28.0], "elements": "Si O Si Si Si O O O O Si O O Si O O O O O Si O O Si O O Si Si O Si O Si O O O O Si O O Si O Si O O O Si Si O Si Si Si O Si O O O Si O O O O O O O O Si O O O O O Si O O O Hf Hf Hf Hf Hf Hf O Hf O Hf O O O O O Hf Hf O O O O Hf O O O Hf O O O O O Hf O O O O Hf Hf Hf Hf O O O O O O O O Hf O Hf O O O Hf O O O O Hf O O O O Hf O Hf O O Hf O Mg O O Ge O Mg Mg O O O Mg Mg O O Ge O O Mg", "tags": "111101100011101111100011001001100010010001111001001111000110010000110111121221211111212122211222211112121211212212112211112112211122112222221222111111111111111111", "positions_angstrom": [[8.862, 8.455, 11.932], [7.536, 1.67, 12.016], [4.934, 8.821, 10.578], [2.435, 7.483, 9.434], [8.864, 7.868, 6.26], [9.13, 10.079, 11.915], [1.626, 6.604, 10.438], [5.533, 2.681, 6.598], [7.373, 4.471, 5.958], [2.384, 2.802, 8.813], [3.758, 10.19, 14.168], [9.342, 4.194, 10.238], [4.686, 4.714, 11.541], [10.433, 10.126, 8.489], [5.277, 10.334, 10.25], [8.719, 1.144, 9.714], [8.813, 8.034, 10.316], [3.247, 1.643, 9.57], [7.654, 7.512, 9.289], [9.747, 3.645, 5.309], [7.304, 3.575, 8.402], [9.928, 2.061, 5.689], [2.183, 0.872, 16.011], [10.184, 7.665, 12.505], [4.35, 5.27, 8.718], [6.373, 3.944, 7.108], [3.362, 8.643, 10.202], [0.784, 9.171, 7.476], [3.167, 4.187, 8.598], [3.432, 6.526, 15.238], [1.665, 4.07, 18.54], [6.188, 0.344, 5.579], [8.029, 0.079, 7.424], [1.421, 7.861, 8.162], [0.1, 3.384, 10.947], [2.064, 2.247, 7.35], [4.922, 0.519, 7.932], [6.028, 2.172, 11.656], [10.311, 8.581, 6.34], [8.949, 4.845, 6.09], [3.718, 6.763, 8.797], [7.586, 7.95, 12.677], [0.568, 4.431, 12.088], [8.464, 4.588, 8.925], [4.747, 1.083, 9.426], [1.906, 10.106, 6.793], [2.13, 1.106, 6.217], [8.878, 1.045, 11.327], [5.07, 1.144, 6.432], [5.334, 5.141, 7.449], [5.131, 10.289, 13.252], [6.394, 10.296, 14.193], [5.722, 2.217, 10.068], [7.7, 5.909, 9.413], [7.746, 10.481, 5.819], [3.649, 1.097, 5.633], [9.071, 6.394, 5.585], [5.183, 4.971, 10.041], [5.894, 3.693, 12.215], [9.815, 1.931, 7.318], [0.899, 1.515, 5.218], [3.371, 3.863, 11.762], [9.45, 4.824, 7.648], [9.256, 0.728, 8.257], [8.181, 7.773, 7.745], [7.981, 8.925, 5.379], [5.038, 8.931, 12.258], [10.104, 2.037, 11.71], [8.751, 1.072, 5.102], [3.486, 10.512, 15.699], [6.162, 7.991, 9.827], [1.063, 3.011, 9.717], [1.926, 9.35, 18.74], [7.095, 9.518, 22.18], [5.386, 7.926, 17.155], [8.845, 6.934, 21.081], [5.342, 1.682, 21.078], [3.484, 5.004, 18.496], [5.343, 6.932, 21.082], [7.138, 3.851, 17.04], [7.086, 5.235, 18.497], [4.815, 7.405, 15.122], [8.74, 2.621, 17.386], [10.345, 3.956, 16.766], [1.842, 10.813, 22.549], [8.938, 7.792, 15.216], [0.098, 5.526, 20.601], [5.649, 2.785, 15.106], [0.094, 9.521, 22.18], [1.843, 6.932, 21.085], [0.09, 10.775, 20.596], [1.218, 3.281, 14.764], [1.87, 6.611, 18.95], [3.592, 10.77, 20.594], [0.094, 4.269, 22.182], [7.095, 2.796, 20.79], [1.841, 3.119, 22.606], [5.472, 6.696, 18.758], [8.92, 8.01, 17.318], [6.775, 5.698, 14.166], [8.789, 6.701, 18.942], [8.845, 8.37, 22.607], [1.967, 1.424, 18.801], [5.343, 10.811, 22.551], [7.035, 10.492, 18.481], [0.095, 8.051, 20.79], [7.067, 8.969, 17.039], [8.787, 2.613, 15.103], [8.842, 10.812, 22.555], [3.621, 10.574, 18.519], [8.845, 1.683, 21.08], [3.594, 9.519, 22.179], [0.17, 10.522, 18.484], [1.843, 8.372, 22.609], [5.35, 1.406, 18.944], [5.21, 9.321, 18.657], [7.096, 10.769, 20.595], [3.593, 8.045, 20.793], [0.088, 6.636, 17.069], [8.876, 9.475, 18.718], [3.454, 9.13, 16.688], [5.431, 2.668, 17.054], [0.093, 2.803, 20.787], [1.634, 2.624, 16.899], [4.998, 1.2, 12.446], [7.095, 8.045, 20.791], [8.841, 5.561, 22.552], [1.745, 7.871, 17.318], [8.715, 1.414, 19.011], [0.161, 9.122, 16.948], [5.344, 3.119, 22.604], [3.59, 5.518, 20.599], [0.026, 5.263, 18.521], [7.213, 1.269, 16.902], [7.091, 5.519, 20.596], [3.593, 2.796, 20.791], [5.342, 5.56, 22.554], [3.592, 4.267, 22.182], [8.845, 3.12, 22.608], [1.841, 1.684, 21.076], [8.859, 4.128, 18.834], [5.344, 8.37, 22.605], [7.094, 4.267, 22.18], [1.843, 5.562, 22.561], [0.05, 6.202, 11.27], [4.568, 0.753, 16.68], [7.374, 6.447, 16.761], [8.068, 6.284, 15.041], [3.482, 6.404, 16.947], [5.342, 4.391, 14.071], [7.129, 1.471, 14.785], [4.79, 6.012, 12.433], [1.994, 7.323, 15.141], [5.302, 4.163, 18.663], [0.17, 7.364, 14.349], [5.895, 7.319, 13.241], [3.516, 3.439, 17.03], [9.602, 5.41, 14.525], [10.061, 3.766, 14.953], [10.436, 1.455, 17.138], [3.445, 5.094, 14.552], [2.22, 4.126, 13.218]]}, "run_times": ["melt and quench of 2 cells with the learned potential PET-MAD, 64 runs (162 atoms): 1,965 to 5,062 s each on 4 vCPUs (AMD EPYC, Intel Xeon).", "r²SCAN relaxation, 128 runs (162 atoms): 95 to 1,274 s each on 16 vCPUs (AMD EPYC, Intel Xeon).", "HSE06 single point, 3 runs (162 atoms): 422 to 584 s each on 16 vCPUs (AMD EPYC)."]}